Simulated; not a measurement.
{"formula": "TlLa(SO4)2", "space_group": "R-3m", "property": "refractive index and optical absorption", "method": {"name": "r²SCAN by independent particles, moved to HSE06's gap, without excitons, local fields, phonons or spin–orbit coupling", "program": "dft", "known_error": "In our tests on 54 crystals with direct gaps over 1.2 eV, it missed the refractive index measured below the gap by 3% on average, while Abbe numbers were about a quarter too high, and absorption near the edge was often only half the measured."}, "notes": ["If p, d or f levels of Tl form a band edge, spin–orbit coupling mixes them, which can brighten a weak or forbidden transition, though not one that parity forbids. r²SCAN misplaces the f levels of La, so the transitions from or to them are unreliable.", "The onsets share the error of HSE06's gap. In our tests on 56 compounds of Tl, Pb or Bi, HSE06 without spin–orbit coupling missed the measured gap by 0.5 eV on average, and was usually too wide.", "The remaining notes are on the crystal's structure and ground state.", "The gap in r²SCAN is typically 20 to 30% too narrow, by our tests."], "caution": "Some of these results are doubtful; see the notes after them.", "structure": {"cell": {"a": 5.288, "c": 21.415}, "sites": [["Tl", "3a", 0, 0, 0], ["La", "3b", 0, 0, 0.5], ["S", "6c", 0, 0, 0.2324], ["O", "6c", 0, 0, 0.1627], ["O", "18h", 0.1527, 0.8473, 0.2549]], "relaxed_in": "r²SCAN", "starting_structure": "a calculated one, made by putting other elements into a structure from the Materials Project or the Crystallography Open Database and relaxing it with the learned potential PET-OMat"}, "values": {"refractive_index_at_long_wavelengths": 1.73, "electronic_permittivity": 2.99, "refractive_index_at_589_nm": 1.75, "refractive_index_at_589_nm_by_polarisation": {"across c": 1.75, "along c": 1.74}, "birefringence_at_long_wavelengths": 0.004, "birefringence_at_589_nm": 0.004, "abbe_number": 63, "onset_of_direct_absorption_at_1_per_μm_eV": 6.87, "onset_above_band_gap_eV": 0.1, "onset_of_direct_absorption_at_10_per_μm_eV": 7.13, "direct_absorption_at_589_nm_per_μm": 0, "efficiency_of_an_ideal_solar_cell_0.5_μm_thick_by_direct_absorption_percent": 0.0}, "ground_state": {"method": "r²SCAN", "program": "dft", "energy_above_hull_meV_per_atom": 6, "magnetic_order": "none"}, "notes_on_the_results": {"notes": ["Every transition is moved up by 1.77 eV, which makes the least direct gap 6.80 eV, as in HSE06. The band gap in HSE06 is 6.77 eV, and without phonons nothing is absorbed between the two.", "The transition across r²SCAN's least direct gap, at Γ, is weak: its Kane energy 2|p|²/m is 0.05 eV, as a mean over polarisations (0.00 across c and 0.15 along c). That is summed over the 2 transitions within about 0.03 eV of the lowest. The first transition at that point whose mean Kane energy is 1 eV or more lies 1.43 eV higher.", "The polarisations' onsets lie close together: their spread, from where one reaches 1 per μm to where all do, is 0.07 eV.", "Up to 14 eV, the mean ε₂, smoothed by 0.1 eV, has peaks of 1.1 at 7.6 eV, 5.1 at 9.2 eV, 2.8 at 11.5 eV and 4.6 at 12.8 eV.", "Spin–orbit coupling, which is left out, narrows the least direct gap by 0.22 eV, and may move the onsets by as much.", "The remaining notes are on the crystal's structure and ground state.", "The crystal lies 6 meV per atom above another structure of this formula, one built by analogy with a form of TlBiS₂O₈, in space group C2/c."]}, "run_times": {"this_property": ["HSE06 single point with band energies (12 atoms, 36 k-points, bands at 2 k-points): 15 s on 16 vCPUs (Intel Xeon).", "r²SCAN single point with independent-particle optics (12 atoms, 108 k-points, 92 bands, k·p interpolation between the k-points): 36 s on 4 vCPUs (Intel Xeon).", "r²SCAN single point with independent-particle optics (12 atoms, 108 k-points, 1 k-point for the optics, 36 empty bands): 7 s on 4 vCPUs (AMD EPYC).", "Together these used 6.9 vCPU-minutes."]}}